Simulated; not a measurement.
{"material": "rutile TiO₂ with 1 Er for Ti and 1 Ta for Ti in 8 formula units, in the lowest arrangement found, stress-free", "wanted": "its permittivity, soft modes and gap, as a capacitor's dielectric", "series": ["rutile TiO₂ with 1 M for Ti and 1 Ta for Ti in 8 formula units, in the lowest arrangement found, stress-free: M changes", "rutile TiO₂ with 1 Er for Ti in 8 formula units, made neutral, in the lowest arrangement found, stress-free: what makes it neutral changes", "rutile TiO₂ with 1 Er for Ti and 1 M for Ti in 8 formula units, in the lowest arrangement found, stress-free: M changes", "rutile TiO₂ with n times 1 Er for Ti and 1 Ta for Ti, in the lowest arrangement found, stress-free: the share changes"], "method": "Plane-wave PAW DFT in VASP 6.6.1 (a patched build, r10), at 0 K and without spin, in a neutral periodic cell, Ti₆ErTaO₁₆. It has a cutoff of 600 eV, mostly the GW potentials, a correction for Pulay stress, and 16 k-points, moved a quarter of a step off Γ. The 4f shell of Er is held in the core. The learned potential PET-MAD relaxed all 4 distinct arrangements of the added and missing atoms. It then searched for distortions from 37 shaken starts, and PBEsol relaxed its lowest 3 minima and went on from the lowest. As the cell repeats, its added Er and Ta atoms form endless rows of sites under 4.7 Å apart. Each functional relaxed the atoms and the lattice itself, and went on downhill wherever a vibration at Γ was unstable, alone or with a strain, whose stiffness was taken from the learned potential. So only distortions with this cell's period were tried. Force constants are by central differences: along all 69 directions in PBEsol, and along the soft and polar ones (12 in r²SCAN+rVV10 and 14 in the LDA) in the others, with PBEsol's between the rest. Optical permittivities and Born charges are by perturbation theory, which VASP doesn't have for meta-GGAs. So each permittivity that is labelled r²SCAN+rVV10 has that functional's structure and forces, but PBEsol's optical part and Born charges on that structure. For fields of 1 MV/cm, the atoms are relaxed at fixed strain under the field's forces on their zero-field Born charges, with the symmetry that the field leaves. Gaps are on a finer mesh through Γ. A hybrid's is for the r²SCAN+rVV10 structure, as PBEsol's gap there plus the hybrid's change from it on a coarse mesh. The dielectric-dependent hybrid is PBE0 with its share of exact exchange set to 1 over PBEsol's mean optical permittivity there.", "definitions": "Permittivities are relative and at fixed strain, for one domain with classical ions at 0 K, and have no part from moving walls, hopping defects or carriers. a, b and c are the conventional axes of the ideal rutile structure, as this cell deforms them. Where it shears them, values along a, b and c are along the three perpendicular directions that lie nearest to them. A mean is a third of the trace. A numerical range is for every force constant being 0.1 eV/Å² stiffer or softer, and a permittivity is given as over a value where a direction that carries a dipole is too flat to resolve. The permittivity between two fields is the change in electric displacement over the change in field, each applied to the relaxed cell. An axis's soft mode is the lowest transverse vibration that gives at least a tenth of the ions' permittivity along it, or else the one that gives most. Where several give about a tenth, a slight change in the forces can change which that is. A negative frequency is an imaginary one. A polar distortion is one that allows a polarisation which the ions on their ideal sites wouldn't, and may be only a dopant's off-centring. Shifts are from the nearest ideal sites, less the anions' mean shift. Their polarisation has no part from the electrons, and includes that of the atoms that move around a dopant or vacancy, which isn't ferroelectricity. Space groups hold within 0.012 Å, and coordinations are Hoppe's effective ones. A cell's framework is the bonds of the cations on Ti's sites, up to 1.3 times each one's mean length. The cell counts as its phase while it keeps most of the ideal framework's bonds, gains few others, and keeps roughly its shape, so it may be tilted, distorted, or rebuilt around a dopant.", "known_errors": ["Against measurements, where the first method is judged by marks that were set beforehand. In these checks alone, a cell with any polar distortion counts as having a 1/ε of 0, since none of the measured crystals is ferroelectric.", "1/ε of rutile, anatase, SnO₂ and GeO₂ at room temperature, in r²SCAN+rVV10, PBEsol and the LDA: 7 values are off by a mean 27%, 31% and 21%, or with signs −23%, −31% and −19% (mark 20%). That misses.", "1/ε of rutile, titanates and BaZrO₃ under 50 K, in r²SCAN+rVV10, PBEsol and the LDA: 6 values are off by a mean 32%, 49% and 31%, or with signs −27%, −49% and −2.7% (mark 20%). That misses.", "1/ε between undoped oxides or their axes, in r²SCAN+rVV10, PBEsol and the LDA: 20 changes are off by 23%, 24% and 26% of their mean size (mark 50%); the sign is right in 20, 20 and 20 of 20 (mark 80%). That passes. Scored again afterwards, with each polar cell's own permittivity: 20 changes are off by 24%, 26% and 26% of their mean size; the sign is right in 20, 19 and 20 of 20.", "1/ε with doping or alloying, in rutile, perovskites and MgO, where Al in rutile has only a sign, in r²SCAN+rVV10, PBEsol and the LDA: 7 changes are off by 132%, 122% and 136% of their mean size (mark 50%); the sign is right in 8, 5 and 7 of 10 (mark 80%). That misses. Scored again afterwards, with each polar cell's own permittivity: 7 changes are off by 62%, 72% and 63% of their mean size; the sign is right in 8, 6 and 7 of 10.", "SrTiO₃'s permittivity between ±1 MV/cm at room temperature, from a fit that is probably extrapolated, and which of two directions in rutile a field lowers more, in r²SCAN+rVV10, PBEsol and the LDA: 1 value is off by 39%, 54% and 17%, or with signs 39%, 54% and 17% (mark 30%); the sign is right in 1, 1 and 1 of 1 (mark 100%). That misses.", "Undoped oxides' soft modes at room temperature, in r²SCAN+rVV10, PBEsol and the LDA: 11 values are off by a mean 17%, 27% and 15%, or with signs −14%, −27% and −9% (mark 15%). That misses.", "Undoped oxides' lattice constants at room temperature, in r²SCAN+rVV10, PBEsol and the LDA: 12 values are off by a mean 0.2%, 0.3% and 1.2%, or with signs −0.2%, −0.3% and −1.2% (mark 0.5%). That passes.", "Undoped oxides' optical permittivity, which for the first method is PBEsol's on its structure, in r²SCAN+rVV10, PBEsol and the LDA: 7 values are off by a mean 15%, 16% and 15%, or with signs 15%, 16% and 15% (mark 10%). That misses.", "Undoped oxides' gaps, mostly optical ones, in HSE06, the dielectric-dependent hybrid, r²SCAN+rVV10, PBEsol and the LDA: 18 values are off by a mean 8%, 6%, 29%, 42% and 40%, or with signs −2.6%, 3.0%, −29%, −42% and −40% (mark 10%); 11 changes are off by 38%, 20%, 38%, 48% and 43% of their mean size (mark 50%); the sign is right in 10, 11, 10, 9 and 10 of 11 (mark 80%). That passes.", "Undoped rutile TiO₂ is much too soft here. Its permittivity in r²SCAN+rVV10 is about 270 along a and 440 along c, against a measured 90 and 167 at room temperature, and 115 and 251 at 4 K (Samara and Peercy). So it probably turns polar too readily with strain or dopants. In PBEsol even the stress-free crystal distorts, by its vibration at (½, ½, ¼), which the real one doesn't.", "A ferroelectric cell's permittivity is that of one frozen domain. So a dopant or strain that makes it more polar can lower it here, and yet raise it at room temperature, by bringing the Curie point nearer. No such permittivity has a check against measurements.", "A finer k-mesh moved a soft mode's force constant by up to 0.1 eV/Å² in rutile, anatase and SrTiO₃, which is about 3% of a permittivity of 100, and 30% of one of 1,000. Equivalent axes can differ by as much. Four cases were repeated whole on finer meshes, which moved their gaps by under 1%.", "In the first 63 repeats in Quantum ESPRESSO, with other potentials, PBEsol's 1/ε differed by a median 3%. Soft crystals differed more: KTaO₃'s permittivity was about 330 here and 2,500 there, and BaO's 109 and 75.", "A doped cell is one arrangement, and not an average over them. So the arrangement, and the cell's shape, can decide the sign of a change, and of a trend with the share.", "The learned potential slightly favours polar forms. Of the first 135 cells that were searched again from another seed, two ended lower, by 1 and 4 meV per formula unit. "], "doubts": ["Some of these results are doubtful; see the notes after them."], "principal_static_permittivities": {"LDA": [90.2, 107, 157]}, "its_share_of_the_ions'_permittivity": {"LDA": [0.16, 0.16, 0.38]}, "gap_eV": {"LDA": 2.01, "HSE06": 3.6, "dielectric-dependent hybrid": 3.4}, "dielectric-dependent_hybrid's_share_of_exact_exchange": 0.15, "space_group": {"r²SCAN+rVV10": "Cm, with a polar distortion", "PBEsol": "Cm, with a polar distortion", "LDA": "Cm, with a polar distortion"}, "a_b_c_A": {"LDA": [4.642, 4.642, 2.998]}, "angles_deg": {"LDA": [90.1, 89.9, 91.4]}, "volume_per_formula_unit_A3": {"LDA": 32.28}, "polarisation_of_the_ions'_shifts_by_formal_charges_uC_per_cm2": {"LDA": 3.0}, "changes": {"from": "rutile TiO₂, stress-free", "the gap, in eV": {"LDA": 0.17, "HSE06": 0.2, "dielectric-dependent hybrid": 0.4, "methods_agree_on_the_sign": "yes"}}, "notes_on_the_results": {"doubts": ["In r²SCAN+rVV10 and PBEsol a vibration that carries a dipole is so soft that the static permittivity along b (the most polarisable axis in PBEsol) is uncertain by more than 20%.", "In r²SCAN+rVV10, PBEsol and the LDA the cell is polar, so its permittivity may be a frozen ferroelectric's, and far from that at room temperature."]}, "run_times": ["a search with the learned potential PET-MAD, 3 runs (24 atoms): 87 to 126 s each on 16 vCPUs (AMD EPYC, Intel Xeon).", "PBEsol relaxation in VASP, 15 runs (24 atoms): 94 to 817 s each on 16 vCPUs (AMD EPYC, Intel Xeon).", "PBEsol forces on displaced atoms in VASP, 14 runs (24 atoms): 733 to 1,632 s each on 16 vCPUs (AMD EPYC, Intel Xeon).", "r²SCAN+rVV10 relaxation in VASP, 5 runs (24 atoms): 340 to 1,411 s each on 16 vCPUs (AMD EPYC, Intel Xeon).", "PBEsol permittivity and Born charges by perturbation theory in VASP, 3 runs (24 atoms): 886 to 1,439 s each on 16 vCPUs (AMD EPYC, Intel Xeon).", "r²SCAN+rVV10 forces on displaced atoms in VASP, 10 runs (24 atoms): 522 to 1,312 s each on 16 vCPUs (AMD EPYC, Intel Xeon).", "r²SCAN+rVV10 relaxation under constant forces in VASP, 5 runs (24 atoms): 655 to 2,060 s each on 16 vCPUs (AMD EPYC).", "r²SCAN+rVV10 levels on a fine mesh in VASP (24 atoms): 593 s on 16 vCPUs (AMD EPYC).", "PBEsol relaxation under constant forces in VASP, 2 runs (24 atoms): 476 to 563 s each on 16 vCPUs (AMD EPYC).", "PBEsol levels on a fine mesh in VASP, 4 runs (24 atoms): 277 to 499 s each on 16 vCPUs (AMD EPYC).", "LDA relaxation in VASP, 4 runs (24 atoms): 154 to 1,219 s each on 16 vCPUs (AMD EPYC).", "LDA forces on displaced atoms in VASP, 6 runs (24 atoms): 316 to 842 s each on 16 vCPUs (AMD EPYC, Intel Xeon).", "LDA permittivity and Born charges by perturbation theory in VASP (24 atoms): 1,328 s on 16 vCPUs (AMD EPYC).", "LDA relaxation under constant forces in VASP, 2 runs (24 atoms): 493 to 513 s each on 16 vCPUs (AMD EPYC).", "LDA levels on a fine mesh in VASP (24 atoms): 265 s on 16 vCPUs (AMD EPYC).", "HSE06 single point in VASP, 3 runs (24 atoms): 2,006 to 2,090 s each on 32 vCPUs (AMD EPYC, Intel Xeon).", "dielectric-dependent hybrid single point in VASP (24 atoms): 1,489 s on 32 vCPUs (AMD EPYC).", "a search with the learned potential PET-MAD (24 atoms): 208 s on 32 vCPUs (AMD EPYC)."]}